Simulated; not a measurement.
{"material": "amorphous In₇₆Si₂₄ oxide", "nominal_atomic_percent": {"In": 29.01, "O": 61.83, "Si": 9.16}, "how_its_cells_were_made": "The learned potential PET-MAD-S 1.6 cooled 6 melts of about 99 atoms (starting temperature 3400 to 4100 K) at 75 to 90 K/ps, with its pressure corrected to DFT's, to 45% of their starting temperature, and then to 300 K in a few ps. VASP, in r²SCAN+rVV10 without spin, then relaxed each glass's atoms and volume at 0 K. Springs kept the hot anions from pairing. So fast a quench leaves more disorder than a real glass has, and the composition may really crystallise or unmix.", "cell": "Number 4 of 6. One cell's values scatter about the glass's.", "atoms_in_the_cell": {"In": 28, "O": 60, "Si": 9}, "structure": {"method": "A learned potential's quench, last relaxed in r²SCAN+rVV10 by our DFT code.", "cubic_cell_side_angstrom": 10.777, "positions_angstrom": {"In": [[9.37, 4.44, 0.7], [7.84, 8.37, 6.85], [7.33, 7.1, 1.75], [9.97, 1.39, 0.89], [5.89, 10.64, 7.68], [9.23, 9.32, 2.76], [5.53, 4.54, 1.2], [1.75, 3.94, 1.48], [2.36, 8.67, 9.2], [2.51, 4.01, 4.62], [6.01, 9.96, 4.34], [5.59, 7.49, 9.18], [4.7, 3.64, 7.13], [7.44, 4.32, 5.83], [6.84, 1.34, 1.82], [2.81, 0.99, 6.94], [0.16, 3.56, 6.95], [4.57, 8.59, 1.87], [7.51, 9.75, 10.49], [0.22, 9.14, 6.0], [5.37, 6.58, 4.51], [8.62, 1.03, 5.15], [3.9, 8.69, 6.13], [3.77, 1.3, 2.21], [1.48, 1.43, 9.73], [7.46, 2.74, 9.31], [0.68, 6.69, 2.75], [0.98, 0.95, 3.97]], "O": [[2.84, 9.04, 0.76], [4.36, 8.92, 8.22], [8.53, 4.52, 9.55], [0.45, 3.03, 0.16], [6.72, 3.13, 7.37], [3.4, 4.64, 0.44], [10.16, 0.97, 9.46], [4.63, 1.42, 8.41], [7.57, 5.12, 1.45], [0.51, 2.99, 4.91], [1.61, 10.68, 5.64], [7.32, 10.38, 6.1], [10.73, 6.2, 0.64], [8.6, 3.12, 4.57], [9.64, 9.82, 7.53], [0.5, 8.78, 2.16], [5.44, 5.61, 10.02], [5.2, 10.61, 2.35], [5.39, 4.68, 5.42], [5.31, 6.42, 2.37], [3.3, 6.88, 9.66], [7.57, 6.06, 4.66], [2.32, 2.54, 2.99], [7.39, 6.44, 7.92], [5.98, 8.07, 5.92], [7.21, 0.81, 3.74], [8.51, 10.67, 1.27], [3.46, 2.64, 5.79], [10.13, 1.91, 3.01], [9.41, 7.6, 5.75], [9.41, 7.15, 3.11], [8.84, 8.03, 0.33], [5.33, 2.75, 2.22], [6.98, 9.02, 8.65], [1.11, 7.44, 4.73], [1.5, 5.15, 6.25], [10.01, 10.31, 4.43], [0.93, 0.23, 0.73], [2.24, 5.34, 3.01], [0.52, 8.53, 10.1], [10.51, 4.31, 2.46], [5.61, 3.04, 10.22], [7.8, 0.71, 8.68], [6.06, 8.3, 0.38], [2.32, 10.57, 2.81], [10.03, 5.15, 4.63], [3.51, 4.48, 8.5], [7.27, 8.69, 3.08], [4.52, 10.68, 6.01], [3.41, 1.59, 0.07], [1.54, 2.46, 7.92], [1.68, 7.92, 7.12], [2.17, 10.62, 8.58], [5.91, 0.52, 10.6], [4.4, 8.52, 3.95], [9.25, 4.77, 7.13], [9.81, 6.69, 8.98], [9.6, 1.66, 6.93], [3.49, 6.67, 5.75], [8.23, 2.52, 0.58]], "Si": [[8.72, 5.65, 8.4], [9.38, 0.54, 8.12], [10.05, 3.54, 3.87], [3.81, 5.36, 9.8], [1.88, 6.71, 5.99], [9.13, 6.48, 4.58], [4.83, 1.62, 10.05], [10.22, 7.42, 10.41], [1.62, 9.78, 1.54]]}}, "density": {"method": "The volume that VASP's r²SCAN+rVV10 gave after the learned potential's quench.", "known_error": "It was 4% from the measured density (root mean square) in 45 oxide glasses and dense films.", "g_per_cm3": 5.87}, "thermal_conductivity": {"method": "Calculated by the harmonic theory of Allen and Feldman, in r²SCAN+rVV10 without spin, by our plane-wave PAW DFT code. That relaxed the cell's atoms again at its volume, to 0.003 eV/Å, and found its force constants by perturbation theory, at 500 eV and Γ. They were interpolated to 4×4×4 wavevectors, with the long-ranged forces of the Born charges. A mode's diffusivity sums its couplings to the others by the heat flux, and we gave that sum's delta function a Gaussian's standard deviation of 1.2 meV, which is four spacings of the lower half of the modes. The modes have Bose–Einstein statistics, and the structure is frozen at every temperature. Anharmonicity, the long free paths of sound waves, any electrons' heat and a film's interfaces are left out.", "known_error": "It usually reads low, and it failed its check on films. For about 55 bulk oxide glasses at room temperature, it gave a median 0.8 of the measured value, and 0.65 to 1.1 for eight in ten. About a quarter of those were measured as diffusivities, which we multiplied by our own heat capacities. For 19 oxide and nitride films the median was 0.8 too, but that range was 0.5 to 1.6, and it predicted the changes between one laboratory's films no better than assuming none. In–Zn and In–Ga–Zn oxides read 0.45 to 0.75, and no oxide of Hf or Zr could be checked. Other temperatures are nearly unchecked, and the cold values can be much lower still, as Si₃N₄'s was at 100 K.", "at_300_k_w_per_m_k": 0.665, "along_x_y_and_z_at_300_k_w_per_m_k": [0.646, 0.737, 0.612], "by_temperature_w_per_m_k": {"100 K": 0.383, "150 K": 0.498, "200 K": 0.575, "250 K": 0.628, "300 K": 0.665, "400 K": 0.711, "500 K": 0.737, "600 K": 0.752}}, "dielectric_response": {"method": "Perturbation theory in r²SCAN+rVV10 by our DFT code, on a shifted 2×2×2 mesh, with the ions' part from the harmonic modes at Γ. One soft mode can dominate that part in a cell.", "known_error": "These weren't themselves checked against measurements. In 356 oxide cells both constants were a median 2% above those of a method in VASP, whose static constant erred by about 25% against measured oxides. That one was 1.6 to 1.8 times too high for five of nine films with much La or Zr, and only 0.4 to 0.6 of the four highest measured constants, those of Nb₂O₅, SrTa₂O₆, LaLuO₃ and a bismuth borate.", "electronic_dielectric_constant": 3.8, "static_dielectric_constant": 12.6, "mean_born_charges_e": {"In": 3.25, "O": -2.01, "Si": 3.29}}, "run_times": ["r²SCAN+rVV10 relaxation, perturbation theory with a field and Allen–Feldman sums in our DFT code (97 atoms): 423 s on 16 vCPUs (AMD EPYC)."]}